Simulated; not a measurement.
{"formula": "ScFe2Pd9", "space_group": "P4/mmm", "property": "electric field gradients and quadrupole couplings", "method": {"name": "r²SCAN", "program": "our DFT code", "known_error": "In our tests on 74 crystals, none a known magnet or with a U, 83 quadrupole couplings lay typically 10% from the measured ones, but small ones can be far off, and in four salts with nearly degenerate d orbitals Fe's Mössbauer splittings were mostly 1.6 to 3 times too large."}, "notes": ["The gradients are for atoms at rest. Vzz is the tensor's principal value of largest size. A coupling is the size of eQVzz/h, for the isotope's tabulated quadrupole moment Q (Stone, IAEA, INDC(NDS)-0833, 2021). A site's number counts its element's sites in the structure's order.", "The gradients are those of the magnetic state, whose order, uneven filling of the orbitals or slight distortion can give a site a gradient or an asymmetry that the structure's symmetry forbids. Where it makes a site's atoms differ, the largest is given. An NQR line leaves out the hyperfine field of that order, which would split it.", "The remaining notes are on the crystal's structure and ground state.", "r²SCAN puts the magnetic metals Cr, Fe and Co too low in energy beside many of their compounds, so one that has been made can seem unstable, most of all where that element is among its competing phases.", "r²SCAN can give a metal moments that are too large, or that the real one lacks, and can choose the wrong order."], "caution": "Some of these results are doubtful; see the notes after them.", "values": {"sites": {"Sc": {"Vzz_1e21_V_per_m2": -0.08, "asymmetry": 0.0, "Vzz_axis": "along c", "isotope": "45Sc", "quadrupole_coupling_size_MHz": 0.407, "highest_NQR_line_MHz": 0.087}, "Fe": {"Vzz_1e21_V_per_m2": -0.37, "asymmetry": 0.0}, "Pd1": {"Vzz_1e21_V_per_m2": -10.0, "asymmetry": 0.0, "isotope": "105Pd", "quadrupole_coupling_size_MHz": 160, "highest_NQR_line_MHz": 47.9}, "Pd2": {"Vzz_1e21_V_per_m2": -2.93, "asymmetry": 0.07, "isotope": "105Pd", "quadrupole_coupling_size_MHz": 46.8, "highest_NQR_line_MHz": 14.0}, "Pd3": {"Vzz_1e21_V_per_m2": -3.2, "asymmetry": 0.0, "isotope": "105Pd", "quadrupole_coupling_size_MHz": 51.0, "highest_NQR_line_MHz": 15.3}, "Pd4": {"Vzz_1e21_V_per_m2": -5.61, "asymmetry": 0.1, "isotope": "105Pd", "quadrupole_coupling_size_MHz": 89.4, "highest_NQR_line_MHz": 26.8}}}, "structure": {"cell": {"a": 3.9, "c": 11.694}, "sites": [["Sc", "1a", 0, 0, 0], ["Fe", "2g", 0, 0, 0.3365], ["Pd", "1c", 0.5, 0.5, 0], ["Pd", "2e", 0, 0.5, 0.5], ["Pd", "2h", 0.5, 0.5, 0.3369], ["Pd", "4i", 0, 0.5, 0.1747]], "relaxed_in": "r²SCAN", "starting_structure": "a calculated one from the Alexandria database"}, "ground_state": {"method": "r²SCAN", "program": "our DFT code", "energy_above_hull_meV_per_atom": 11, "magnetic_order": "ferromagnetic"}, "notes_on_the_results": {"notes": ["The gradient at Pd1, Pd2, Pd3 and Pd4 is what is left of large parts that cancel. In our repeats of gradients over 0.3 × 10²¹ V/m² that passed our other checks, our DFT code's and VASP's sizes differed by over a quarter at 3 of 36 sites of Pd and 12 of 55 of Pt.", "At Fe, Pd1, Pd2, Pd3 and Pd4, a coarser mesh of k-points may change the gradient by up to a quarter, or by 0.04 × 10²¹ V/m² where it is small."]}, "run_times": {"this_property": ["Our DFT code, r²SCAN single point with electric field gradients, 2 runs (12 atoms, spin-polarised): 32 s (486 k-points) and 51 s (1,024 k-points) on 16 vCPUs (AMD EPYC)."]}}